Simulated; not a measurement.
{"film": "amorphous Ga₂O₃", "defect": "one added H", "series": "Added H atoms in amorphous Ga₂O₃, from site to site", "method": "Plane-wave PAW DFT in our DFT code, at the one k-point (¼, ¼, ¼) and at the film's own fixed lattice. r²SCAN found the structures, with the middle of a smooth cutoff at 330 eV in the searches and then at 540 eV. HSE06, DD-PBE0 and HISS are single points at those structures, at 510 eV. DD-PBE0 has 1/ε∞ = 0.307 of exact exchange, by the film's calculated ε∞, and HISS is a double range-separated hybrid. An even number of electrons was relaxed without spin, and then tested for a lower magnetic state in r²SCAN, but in the hybrids only at saddles with a narrow gap. \"HSE06, relaxed\" is no single point, but has each structure converged again in HSE06. At each charge DFT relaxed starting structures about the site, and for a full shell that stayed there a learned potential proposed more. The lowest form at the site was taken, which needn't be the lowest in the cell. Where hops were searched, it then settled, step by step, into any lower minimum that it reaches with its electrons kept, either over less than 0.2 eV or, if that minimum is no hop away, by a way no higher than its lowest hop. Values are for the settled form unless they say otherwise. H was searched throughout one sphere, of radius 3.5 Å about an O, so its forms lie at different places. At +1 it's a hydroxyl. At −1 it was searched as H⁻ on metal, and separately as a hydroxyl beside two electrons that metals trap within 4.2 Å of the H, and a level takes the lower of those in each method unless it says otherwise. That second search mostly began by drawing two metals together as the O between them made way. It had no learned potential, hops or settling, so how fast its form arises is unknown, and charge 0 wasn't started from it. A formation energy has the Fermi level at the conduction edge, counts O from ½O₂ and H from ½H₂ at rest, and has Kumagai and Oba's correction for a charge's images. A level (q/q′) is the Fermi level at which those charges tie. Levels are counted from the same method's conduction edge in the perfect cell, with its atoms at rest, so a negative one is in the gap and a positive one in the band. That edge is at Γ, from a 2×2×2 mesh. Electrons that spread over more than a quarter of the atoms are the band's, and give no value. Atoms' shares and charges, lengths and harmonic wavenumbers are r²SCAN's. A free energy adds the ideal gas and three modes for each atom that comes or goes, and no other change in the film's vibrations or edges. To see whether the glass itself had relaxed, each full shell's form was undone, with any missing O put back in the best of up to 25 holes. A form one hop away wasn't, and may include such a gain. It's the end of one of the lowest few hops, and others may end lower. In, Ga and Zn count as bonded to O within 2.65, 2.35 and 2.5 Å, and to H within 2.45, 2.2 and 2.25. A bond to O is broken or made if it passes that by 0.15 Å on both sides. Coordinates are in Å from the O, the vacant site, the H or the middle of two H.", "film's_making": "The film is modelled by 8 cubic, periodic and stoichiometric cells of 180 atoms, with no surface and no hydrogen of their own. A learned potential cooled each from a melt, at 10 K/ps from 1,900 to 700 K, at no pressure. r²SCAN relaxed the cells to zero pressure, though a cube keeps a shear stress of about 1 GPa, and aged them: it put a vacancy (neutral, and +2) or a proton at each O, or a hydride beside each metal atom, relaxed, undid that and relaxed again, and kept any form that was over 0.04 eV lower with no O–O or metal–metal bond. A wider search can still find lower ones. A sputtered or ALD film isn't made so, and its structure may differ.", "known_errors": "At 34 sites r²SCAN's search was repeated with twice the effort and another seed. Of their 60 forms, 49 kept their energy within 0.05 eV. Seven came out lower, by up to 0.4 eV (about 30% of r²SCAN's gap), and four higher, by up to 0.75. Forms in five compositions were relaxed again in cells eight times as large, in r²SCAN at the lower cutoff and with no new search. Some bare vacancies then gave their electrons to the band, and fell by 0.4 to 1.5 eV (30% of r²SCAN's gap or more), so the small cell can hold forms that a film wouldn't. They were all three neutral ones whose filled level lay within 0.3 eV of the conduction edge, three of 13 from there to 0.7, and seven of nine at +1 within 0.6, but none of 13 deeper forms. With electrons kept at the defect, 39 levels moved by 0.05 eV (root mean square; 4% of that gap), and 81 formation energies by 0.06, but 20 others, in which more than five atoms move over 0.5 Å, by 0.18 (15%). At the same structures, 16 r²SCAN levels differed in VASP by 0.04 eV, and 40 formation energies by 0.07 (root mean squares; 3 and 5% of the gap). From each method's conduction edge, 29 levels lay on average 0.57 eV higher in r²SCAN than in the RPA with G₀W₀'s edge, and 0.40 higher in HSE06 (19 and 14% of G₀W₀'s gap). DD-PBE0's and HISS's differed from the RPA's by 2 and 5% of it (root mean squares), though their gaps are 17% wider. Those tests were made before the hydroxyl was searched at −1. With about twice the starts its energy stayed within 0.05 eV at 17 of 24 sites, fell at six, by up to 0.3 eV (about 25% of r²SCAN's gap), and rose at one, by 0.4. A site then also starts from the whole cell's other minima, which lowered about one in eight, by a median of 0.3 eV and up to 1.2. Others may be missed by as much. In cells eight times as large, 20 forms with two electrons trapped beside one H were relaxed again too. Five of the nine whose filled level lay over r²SCAN's conduction edge or within 0.3 eV of it gave them to the band, but none of 11 deeper ones. With their electrons kept, their levels moved by 0.05 eV (root mean square; 3% of r²SCAN's gap). With the hydroxyl, 13 r²SCAN levels differed in VASP by 0.02 eV (2% of the gap), and 11 lay on average 0.57 eV over the RPA's, HSE06's 0.36 over, DD-PBE0's 0.04 under and HISS's 0.06 over (19, 12, 1 and 2% of G₀W₀'s gap). The correction for images puts its whole charge at the H, which by a model of two point charges lowers its level by about 0.02 eV.", "lab_check": "We found no measured thermodynamic level or formation energy of this defect in an amorphous film, so those and their trends with composition are unchecked. r²SCAN and HSE06 make H a shallow donor in crystalline ZnO, In₂O₃ and β-Ga₂O₃, as H or muonium is observed to be, while DD-PBE0 and HISS put its (+1/−1) level 0.3 eV under β-Ga₂O₃'s conduction edge. In dense amorphous InGaZnO₄ each method makes the lowest H⁺ stabler than the lowest H⁻ up to the conduction edge, in all eight cells, and in HSE06 no neutral atom was stable at any of 58 sites, as measured carriers and muons imply. A hydroxyl beside two trapped electrons, which was searched after that check, is stabler than the cell's lowest H⁺ at the edge in one of them in DD-PBE0 and HISS, and in none in r²SCAN or HSE06. With no bar set, H⁻'s filled level there (at the 50 or so sites where it stood out from the valence band) was on average 27% shallower in HSE06 than a measured state that grows with H but may be OH's, and 3 to 6% deeper in HISS and DD-PBE0. Five of hydrogen's harmonic wavenumbers in crystalline ZnO and In₂O₃ were 5.3% from measured ones in r²SCAN (root mean square, with the stretches' anharmonicity taken out), which just misses our bar of 5%. HSE06's gap of amorphous InGaZnO₄ is 21% under measured ones, and DD-PBE0's and HISS's are 8 to 9% over.", "cell": {"atoms": "Ga72 O108", "side_Å": 12.95, "film's_density_g/cm³": 5.26}, "site": "cell 1, site 178, an O that was chosen at random, apart from its cell's others", "cell's_gap_eV": {"r²SCAN": 2.5, "HSE06": 3.66, "DD-PBE0": 4.97, "HISS": 4.72, "HSE06, relaxed": 3.69}, "calculated_static_permittivity_in_the_correction": 11.1, "charges": [{"charge": "+1", "starting_structures": "58, of which 13 went to another place or bonding", "hydrogen_is": "a hydroxyl", "hydrogen": [{"nearest_O_Å": 0.974, "next_O_Å": 2.2, "between_those_O_Å": 2.88, "nearest_O's_metals": "Ga at 2.01 Å (5 O), Ga at 2.07 Å (5 O)", "Bader_charge_e": 0.61}], "from_the_chosen_site_Å": 2.96, "film's_change": {"furthest_move": "O by 0.63 Å", "move_over_0.5_Å": "1 O and 1 Ga", "bonds_broken": "2 Ga–O", "bonds_made": "1 Ga–O"}, "atoms_within_3.5_Å_xyz": "H 0.00 0.00 0.00; O -0.76 -0.49 0.36; O 2.09 -0.17 0.66; Ga -2.07 0.81 1.15; Ga -2.03 -1.06 -1.17; Ga 1.24 -1.73 1.52; O -0.41 1.61 -2.15; O 1.63 -0.79 -2.03; O -0.80 -2.43 -1.66; O -3.02 0.34 -0.43; O -1.62 2.55 0.65; Ga 3.04 -0.11 -0.96; O -1.38 0.55 2.94; O 1.48 -2.95 0.03; Ga 1.05 -2.60 -1.75; O 1.26 -0.58 3.05; Ga 2.43 0.81 2.30", "H's_wavenumbers_cm⁻¹": [3615, 894, 737], "formation_energy_eV": {"r²SCAN": 0.02, "HSE06": 0.24, "DD-PBE0": 0.73, "HISS": 0.56, "HSE06, relaxed": 0.26}, "of_which_the_images'_correction_in_r²SCAN_eV": 0.11, "to_add_for_a_free_energy_eV": {"for its H, against 0.05 bar of H₂": {"100 °C": 0.44}}}, {"charge": "0", "searched_without": "any start from the hydroxyl beside trapped electrons, which with one electron may be a form too, and the lowest", "starting_structures": "2, of which 1 trapped their charge elsewhere in the film and 1 gave electrons to the conduction band", "no_form": "r²SCAN found none here, and the hybrids weren't tried."}, {"charge": "−1", "searched_as": "H⁻ on metal", "starting_structures": "45, of which 12 went to another place or bonding and 1 gave electrons to the conduction band", "hydrogen_is": "H on metal", "hydrogen": [{"nearest_O_Å": 2.315, "its_metals": "Ga at 1.57 Å (3 O), Ga at 1.85 Å (4 O)", "Bader_charge_e": -0.45}], "from_the_chosen_site_Å": 2.69, "film's_change": {"furthest_move": "Ga by 1.02 Å", "move_over_0.5_Å": "1 Ga and 2 O", "bonds_broken": "2 Ga–O"}, "atoms_within_3.5_Å_xyz": "H 0.00 0.00 0.00; Ga 1.45 -0.45 -0.41; Ga -0.95 -0.32 1.56; O -0.23 1.43 1.81; O -1.95 -1.34 0.32; O -0.75 1.98 -1.15; O 1.24 -2.23 -0.04; O 1.71 0.31 -2.06; O 0.41 -1.25 2.40; O -0.87 -0.58 -2.55; O 1.51 2.36 -0.05; Ga 1.67 1.42 1.76; Ga -0.89 2.66 0.54; O 2.76 0.11 0.80; Ga -1.62 -1.89 -1.45; Ga 0.99 2.09 -1.89", "H's_wavenumbers_cm⁻¹": [1952, 987, 847], "highest_filled_Kohn–Sham_level_with_over_8%_on_H,_where_near_or_over_the_valence_edge_eV": {"HSE06": -3.39, "HISS": -4.38, "HSE06, relaxed": -3.4}, "formation_energy_eV": {"r²SCAN": 0.91, "HSE06": 0.71, "DD-PBE0": 0.16, "HISS": 0.31, "HSE06, relaxed": 0.68}, "of_which_the_images'_correction_in_r²SCAN_eV": 0.15, "to_add_for_a_free_energy_eV": {"for its H, against 0.05 bar of H₂": {"100 °C": 0.35}}}, {"charge": "−1", "searched_as": "a hydroxyl beside two trapped electrons", "starting_structures": "83, of which 35 went to another place or bonding, 1 gave electrons to the conduction band and 1 trapped their charge elsewhere in the film", "hydrogen_is": "a hydroxyl", "hydrogen": [{"nearest_O_Å": 0.967, "next_O_Å": 2.7, "between_those_O_Å": 3.28, "nearest_O's_metals": "Ga at 1.96 Å (5 O), Ga at 2.12 Å (4 O)", "Bader_charge_e": 0.57}], "trapped_electrons": {"of_the_highest_filled_level": "Ga with 3 O has 27% (and gains 0.79 e), Ga with 4 O has 14% (and gains 0.41 e)", "closest_of_those_metals": "Ga–Ga at 2.48 Å, against 3.27 in the perfect film"}, "from_the_chosen_site_Å": 3.1, "film's_change": {"furthest_move": "O by 1.46 Å", "move_over_0.5_Å": "1 O and 1 Ga", "bonds_broken": "1 Ga–O"}, "atoms_within_3.5_Å_xyz": "H 0.00 0.00 0.00; O -0.16 0.89 -0.34; Ga 1.50 1.57 -1.13; Ga 0.17 2.48 1.03; O -1.74 -1.96 -0.63; O 1.94 1.77 0.73; O 2.61 0.23 -1.78; O 0.36 -1.47 -2.81; O -0.32 1.88 2.72; O 0.64 1.49 -2.91", "H's_wavenumbers_cm⁻¹": [3742, 779, 534], "trapped_electrons'_Kohn–Sham_level_eV": {"r²SCAN": -1.25, "HSE06": -2.01, "DD-PBE0": -3.16, "HISS": -2.69, "HSE06, relaxed": -2.03}, "formation_energy_eV": {"r²SCAN": 0.85, "HSE06": 0.59, "DD-PBE0": 0.12, "HISS": 0.38, "HSE06, relaxed": 0.56}, "of_which_the_images'_correction_in_r²SCAN_eV": 0.1, "to_add_for_a_free_energy_eV": {"for its H, against 0.05 bar of H₂": {"100 °C": 0.43}}, "relaxed_at_+1,_in_r²SCAN_at_the_lower_cutoff": {"over_the_form_given_at_+1_eV": 0.42, "film's_furthest_atom_from_its_first_place_Å": 0.27}}], "level_(+1/−1)_from_the_conduction_edge_eV": {"r²SCAN": 0.41, "HSE06": 0.17, "DD-PBE0": -0.31, "HISS": -0.13, "HSE06, relaxed": 0.15}, "that_level_with_each_form_at_−1_eV": {"searched as H⁻ on metal": {"r²SCAN": 0.44, "HSE06": 0.24, "DD-PBE0": -0.28, "HISS": -0.13, "HSE06, relaxed": 0.21}, "searched as a hydroxyl beside two trapped electrons": {"r²SCAN": 0.41, "HSE06": 0.17, "DD-PBE0": -0.31, "HISS": -0.09, "HSE06, relaxed": 0.15}}, "stable_charge_at_the_conduction_edge,_before_any_hop": {"r²SCAN": "+1", "HSE06": "+1", "DD-PBE0": "−1", "HISS": "−1", "HSE06, relaxed": "+1"}, "those_methods_agree_on_it": false, "repeats": [{"method": "Exact exchange with RPA correlation in our DFT code, on r²SCAN's orbitals, with a screening cutoff of 200 eV and at the same k-point and structures. The program warns of so coarse a mesh, but in one InGaZnO₄ cell a 2×2×2 one moved a level and two barriers by under 0.01 eV (about 1% of a barrier). The gap and the edge are G₀W₀'s, on r²SCAN, with a 2×2×2 mesh and a screening cutoff of 100 eV, and the images' correction is r²SCAN's.", "cell's_gap_eV": 4.42, "level_(+1/−1)_with_the_first_form_at_−1,_from_the_conduction_edge_eV": -0.35}], "note_on_the_runs": "A run of rough relaxations has up to four, with the time of all and the steps of the longest.", "run_times": ["rough r²SCAN relaxations of a search, in our DFT code, 31 runs (180 to 181 atoms): 66 to 557 s each on 8 vCPUs (AMD EPYC).", "relaxations with a learned potential, and not DFT, 2 runs (181 atoms): 8 s each on one shared H100.", "r²SCAN relaxation and single point, in our DFT code, 3 runs (181 atoms): 263 to 283 s each on 8 vCPUs (AMD EPYC, Intel Xeon).", "single points in HSE06, DD-PBE0, HISS, with the search for lower states, in our DFT code, 3 runs (180 to 181 atoms): 41 to 51 s each on one H200.", "HSE06 relaxation and single point, in our DFT code, 3 runs (180 to 181 atoms): 21 to 30 s each on one H200.", "r²SCAN force constants by finite differences, in our DFT code, 3 runs (181 atoms): 280 to 560 s each on 8 vCPUs (AMD EPYC, Intel Xeon).", "the molecule H₂ in each method, in our DFT code (2 atoms): 47 s on one H200.", "rough r²SCAN relaxations of a search, in our DFT code, 23 runs (180 to 181 atoms): 142 to 3,407 s each on 4 vCPUs (AMD EPYC, Intel Xeon).", "single points in HSE06, DD-PBE0, HISS, with the search for lower states, in our DFT code (181 atoms): 55 s on one H100.", "HSE06 relaxation and single point, in our DFT code (181 atoms): 29 s on one H100.", "single point with r²SCAN, then GW, in our DFT code (180 atoms): 35 s on one H200.", "single point with r²SCAN, then the RPA, in our DFT code, 2 runs (181 atoms): 89 to 92 s each on one H200.", "rough r²SCAN relaxations of a search, in our DFT code (180 atoms): 8 s on one H200.", "r²SCAN relaxation and single point, in our DFT code (180 atoms): 22 s on one H200.", "single points in r²SCAN, HSE06, DD-PBE0, HISS, with the search for lower states, in our DFT code (180 atoms): 126 s on one H200.", "single points in HSE06, with the search for lower states, in our DFT code (180 atoms): 99 s on one H200."]}